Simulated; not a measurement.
{"formula": "SrCoP", "space_group": "P2_13", "property": "relaxed structure and formation energy", "method": {"name": "r²SCAN", "program": "dft", "known_error": "On compounds other than oxides and halides in our tests, it missed measured formation enthalpies by 0.06 eV per atom and volumes by 1.6% on average. Its competing phases and elements may have used any of our builds. Put on one zero, their energies agreed within 0.13 meV per atom in nine of ten, but about one magnetic run in fifty ended in another state."}, "notes": ["A learned potential took the relaxation's first steps, and DFT finished it. No distortion of lower symmetry was looked for, except any that an order of spins or orbitals brings, so the crystal may be unstable against one.", "The hull is built from a list of measured and predicted phases of these elements, in the same method. Most of those were relaxed by a learned potential and then loosely by DFT, which in a few left the potential's cell as it was.", "In our tests the cohesive energies of 22 transition metals missed by 0.4 eV per atom on average, and a compound carries its elements' errors in proportion.", "The states at the Fermi level are averaged over about 0.1 eV.", "r²SCAN puts the magnetic metals Cr, Fe and Co too low in energy beside many of their compounds, so one that has been made can seem unstable, most of all where that element is among its competing phases. In our tests, the formation energies of CoSb, Co₂P, Zr₂Co, HfCo₂, FeGe, FeSi and Cr₃Si lay about 0.1 to 0.2 eV per atom above measured ones, but those of Pt's alloys with Cr or Fe (CrPt₃, FePt, FePt₃ and Fe₃Pt) lay about as far below."], "values": {"formation_energy_eV_per_atom": -0.743, "energy_above_hull_meV_per_atom": 135, "cohesive_energy_eV_per_atom": 4.04, "band_gap_eV": 0.0, "states_at_fermi_level_per_eV_per_atom": 0.31, "unenhanced_sommerfeld_coefficient_mJ_per_K2_per_mol_of_atoms": 0.73, "density_g_per_cm3": 5.18, "volume_Å3_per_atom": 18.97, "magnetic_order": "none", "dimensions_of_bonding": 3, "is_polar": false, "nearest_neighbours_Å": {"Co–P": 2.19, "Sr–Co": 2.89}, "neighbours": {"Sr": "4 Co (1 at 2.89 and 3 at 3.17 Å), 7 P (1 at 3.02, 3 at 3.19 and 3 at 3.46 Å) and 6 Sr at 3.74 Å [3 more Co at 3.55 Å]", "Co": "3 P at 2.19 Å and 4 Sr (1 at 2.89 and 3 at 3.17 Å) [CoP₃ trigonal plane]", "P": "3 Co at 2.19 Å and 4 Sr (1 at 3.02 and 3 at 3.19 Å)"}, "shortest_distances_of_other_pairs_Å": {"Co–Co": 3.77}, "lowest_mixture_of_other_formulas": [{"formula": "Sr5P4", "space_group": "Cmce", "share_of_atoms": 0.5, "formation_energy_eV_per_atom": -1.285, "structure_is_by_analogy": true}, {"formula": "SrCo2P2", "space_group": "I4/mmm", "share_of_atoms": 0.278, "formation_energy_eV_per_atom": -0.845, "structure_is_from": "the Materials Project"}, {"formula": "Co", "share_of_atoms": 0.222}], "energy_above_that_mixture_meV_per_atom": 135}, "structure": {"cell": {"a": 6.106}, "sites": [["Sr", "4a", 0.1194, 0.1194, 0.1194], ["Co", "4a", 0.8457, 0.8457, 0.8457], ["P", "4a", 0.4053, 0.4053, 0.4053]], "relaxed_in": "r²SCAN", "before_relaxation": {"source": "a calculated one from the Alexandria database", "space_group": "P2_13", "cell": {"a": 6.148}, "sites": [["Sr", "4a", 0.1219, 0.1219, 0.1219], ["Co", "4a", 0.8456, 0.8456, 0.8456], ["P", "4a", 0.4067, 0.4067, 0.4067]]}}, "notes_on_the_results": {"notes": ["Through its 7 P, Sr shares faces with 6 Sr and 1 Co, edges with 6 Sr and 6 Co, and corners with 12 Sr and 6 Co. Through its 3 P, Co shares a face with 1 Sr, edges with 6 Sr, and corners with 6 Sr and 6 Co (Co–P–Co 119°).", "The formation energy is relative to fcc Sr (ferromagnetic in r²SCAN, unlike the real metal; the moments lower that metal by about 8 meV per Sr atom), ferromagnetic fcc Co (lower in r²SCAN than its usual form) and black P (measured enthalpies usually start from red P or else from white P, which lies higher).", "Another structure of this formula, one from Alexandria in space group P4/nmm, lies 63 meV per atom below the crystal. That structure has a formation energy of −0.805 eV per atom and 22.0 Å³ per atom, and is listed with 6 atoms in its primitive cell. On its own mesh of k-points, that structure's gap is zero in r²SCAN (a full calculation may find another magnetic order, and a gap that differs by about 1 eV).", "The relaxed crystal is itself among the listed phases, one built by analogy with a form of SrIrP.", "No lower state came from starting with parallel spins."]}, "run_times": {"relaxation_and_ground_state": ["The learned potential PET-OMat, first guess at the structure, which DFT may not use (12 atoms): 10 s on 4 vCPUs (AMD EPYC).", "r²SCAN single point, 5 runs (12 atoms): from 13 s (250 k-points, light settings) to 28 s (250 k-points, spin-polarised, light settings) on 4 vCPUs (Intel Xeon), summing to 1.8 min.", "r²SCAN relaxation (12 atoms, 250 k-points, 4 steps): 17 s on 16 vCPUs (Intel Xeon).", "r²SCAN single point with band energies (12 atoms, 250 k-points, bands at 69 k-points): 18 s on 16 vCPUs (Intel Xeon).", "Together these used 17 vCPU-minutes."]}}